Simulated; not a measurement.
{"formula": "Ag2As2O7", "space_group": "C2/m", "property": "relaxed structure and formation energy", "method": {"name": "r²SCAN", "program": "dft", "known_error": "On oxides and halides in our tests, it missed measured formation enthalpies by 0.07 eV per atom and volumes by 1% on average. Its competing phases and elements may have used any of our builds. Put on one zero, their energies agreed within 0.13 meV per atom in nine of ten, but about one magnetic run in fifty ended in another state."}, "notes": ["A learned potential took the relaxation's first steps, and DFT finished it. No distortion of lower symmetry was looked for, except any that an order of spins or orbitals brings, so the crystal may be unstable against one.", "The hull is built from a list of measured and predicted phases of these elements, in the same method. Most of those were relaxed by a learned potential and then loosely by DFT, which in a few left the potential's cell as it was.", "In our tests the cohesive energies of 22 transition metals missed by 0.4 eV per atom on average, and a compound carries its elements' errors in proportion.", "A label such as O1 counts that element's sites, in the structure's order.", "The formation energy is relative to fcc Ag, black As (not its usual form) and O₂ molecules.", "Its gap is called direct or indirect in the zone of the magnetic cell, which is twice as large as the crystal's primitive cell and folds its bands.", "r²SCAN can choose the wrong magnetic order, or give one to a crystal that really has none."], "caution": "Some of these results are doubtful; see the notes after them.", "structure": {"cell": {"a": 7.48, "b": 8.988, "c": 4.812, "beta": 108.02}, "sites": [["Ag", "4g", 0, 0.3059, 0], ["As", "4i", 0.2061, 0, 0.4104], ["O", "2c", 0, 0, 0.5], ["O", "4i", 0.3799, 0, 0.7362], ["O", "8j", 0.2149, 0.1553, 0.2252]], "relaxed_in": "r²SCAN", "before_relaxation": {"source": "a calculated one from the Alexandria database", "space_group": "C2/m", "cell": {"a": 7.773, "b": 9.163, "c": 4.928, "beta": 109.67}, "sites": [["Ag", "4g", 0, 0.3056, 0], ["As", "4i", 0.2018, 0, 0.4137], ["O", "2c", 0, 0, 0.5], ["O", "4i", 0.3773, 0, 0.7479], ["O", "8j", 0.2119, 0.1552, 0.2301]]}}, "values": {"formation_energy_eV_per_atom": -0.857, "energy_above_hull_meV_per_atom": 51, "cohesive_energy_eV_per_atom": 3.71, "band_gap_eV": 0.58, "gap_is_direct": false, "least_direct_gap_eV": 0.7, "density_g_per_cm3": 5.16, "volume_Å3_per_atom": 13.98, "magnetic_order": "antiferromagnetic", "kind_of_order_is_decided_in_this_method": true, "net_moment_μB_per_formula_unit": 0.0, "dimensions_of_bonding": 3, "is_polar": false, "nearest_neighbours_Å": {"As–O": 1.67, "Ag–O": 2.12}, "neighbours": {"Ag": "6 O (2 at 2.12, 2 at 2.18 and 2 at 2.70 Å)", "As": "4 O (2 at 1.67, 1 at 1.70 and 1 at 1.72 Å) [AsO₄ tetrahedron, angles 105 to 114°]", "O1": "2 As at 1.72 Å (180° apart)", "O2": "1 As at 1.70 Å and 2 Ag at 2.18 Å", "O3": "1 As at 1.67 Å and 2 Ag at 2.12 and 2.70 Å"}, "shortest_distances_of_other_pairs_Å": {"Ag–Ag": 3.49}, "lowest_mixture_of_other_formulas": [{"formula": "AgAs2O6", "space_group": "C2/c", "share_of_atoms": 0.545, "formation_energy_eV_per_atom": -1.049, "structure_is_from": "our own calculations"}, {"formula": "Ag2AsO4", "space_group": "Fddd", "share_of_atoms": 0.424, "formation_energy_eV_per_atom": -0.79, "structure_is_by_analogy": true}, {"formula": "O2", "space_group": "C2/m", "share_of_atoms": 0.03, "formation_energy_eV_per_atom": -0.028, "structure_is_from": "the Materials Project"}], "energy_above_that_mixture_meV_per_atom": 51}, "notes_on_the_results": {"notes": ["Through its 6 O, Ag shares edges with 3 Ag, and corners with 6 As. Through its 4 O, As shares corners with 6 Ag and 1 As (As–O–As 180°).", "Another structure of this formula, one built by analogy with a form of Cu₂As₂O₇, in space group C2/c, lies 3 meV per atom below the crystal, which counts as a tie, and its volume is about 3% larger.", "Without a U, the gap in r²SCAN of a compound with moments on an open d shell can be several times too narrow."]}, "run_times": {"relaxation_and_ground_state": ["The learned potential PET-MAD, first guess at the structure, which DFT may not use (11 atoms): 12 s on 4 vCPUs (Intel Xeon).", "r²SCAN single point, 10 runs (11 atoms): from 9 s (144 k-points, light settings) to 22 s (144 k-points, spin-polarised, light settings) on 4 vCPUs (AMD EPYC), summing to 2.1 min.", "r²SCAN single point, 15 runs: from 8 s (22 atoms, 72 k-points, spin-polarised, light settings) to 19 s (22 atoms, 144 k-points, spin-polarised) on 16 vCPUs (AMD EPYC), summing to 3.2 min.", "r²SCAN relaxation, 5 runs: from 12 s (11 atoms, 288 k-points, 7 steps) to 23 s (11 atoms, 288 k-points, spin-polarised, 7 steps) on 16 vCPUs (AMD EPYC), summing to 91 s.", "r²SCAN single point with band energies, 3 runs (22 atoms, 144 k-points, spin-polarised): from 20 s (bands at 11 k-points) to 57 s (bands at 150 k-points) on 16 vCPUs (AMD EPYC), summing to 1.7 min.", "Together these used 1.9 vCPU-hours."]}}